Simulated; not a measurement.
{"series": "On the fivefold site of the (01-12) face of a trifluoride of corner-sharing octahedra, a metal atom takes 2 acac in exchange for the surface's halide", "what_changes": "the compound", "about": "These values are gathered from the members' own records, and the series may have further members that aren't given here. A pair of members is compared in the methods that have both. The methods disagree on it if two put it in opposite orders, each by more than any stated margin, and it's otherwise too close to tell if one is within that margin. Signs are counted likewise. A percentage is null where the mean size is within the margin. Agreement between methods doesn't show that they're right.", "quantities": [{"quantity": "the energy to take up the last ligand from its acid, in eV", "methods_and_checks": ["A model of a step in thermal atomic layer etching. Materials and reagents are varied systematically, so this pair needn't be a known or workable etch. Each value is the energy of its equation's right side less the left, so a large positive one is a very unfavourable step. What isn't in square brackets is a gas. Each gas is the one written molecule, though some would condense or form dimers, as those of Al and Ga do strongly. Plane-wave PAW DFT, with no zero-point terms. Learned potentials proposed the structures, r²SCAN+rVV10 converged them, and any other method is a single point on those. RPBE has no dispersion term, so can put a state that dispersion binds, as it does a large adsorbed molecule, far too high. This sort missed our check against the temperatures at which chlorosilanes and TiCl₄ begin to etch fluoride powders, which tests only an order. Over 17 cases, the energy of an atom's whole removal from one flat face in r²SCAN+rVV10 put 28 of 38 like pairs (74%) in the measured order, where the mark was 75% and chance gives 50%. Those cases rest on seven slabs, and no other ligand or sort of surface was tested. With two or more ligands on the atom, one search alone can miss a far lower form. "], "members": [{"member": "AlF₃", "note": "[Al with 1 acac] + Hacac → [Al with 2 acac] + HF. acac is acetylacetonate. By a learned potential, the surface with 2 acac on its Al atom and 2 F fewer is metastable by about 1.4 eV.", "r²SCAN+rVV10": 0.24, "HSE06-D3(BJ)": 0.41, "rev-vdW-DF2": 0.44, "RPBE": 1.91, "ωB97M-V": 0.08}, {"member": "CrF₃", "note": "[Cr with 1 acac] + Hacac → [Cr with 2 acac] + HF. With 2 acac, 1 of the surface's own F has gone to a new site, and that state's energy includes this, on which the methods can differ much. acac is acetylacetonate. By a learned potential, the surface with 2 acac on its Cr atom and 2 F fewer is metastable by about 1.2 eV. HSE06-D3(BJ) and rev-vdW-DF2 are less sure here. Its own record lists a doubt.", "r²SCAN+rVV10": -0.52, "HSE06-D3(BJ)": -0.27, "rev-vdW-DF2": -0.29, "RPBE": 1.04}, {"member": "FeF₃", "note": "[Fe with 1 acac] + Hacac → [Fe with 2 acac] + HF. acac is acetylacetonate. By a learned potential, the surface with 2 acac on its Fe atom and 2 F fewer is metastable by about 1.1 eV. HSE06-D3(BJ) is less sure here.", "r²SCAN+rVV10": 0.18, "HSE06-D3(BJ)": 0.36, "rev-vdW-DF2": 0.39, "RPBE": 1.61}, {"member": "GaF₃", "note": "[Ga with 1 acac] + Hacac → [Ga with 2 acac] + HF. acac is acetylacetonate. By a learned potential, the surface with 2 acac on its Ga atom and 2 F fewer is metastable by about 1.2 eV.", "r²SCAN+rVV10": 0.09, "HSE06-D3(BJ)": 0.3, "rev-vdW-DF2": 0.37, "RPBE": 1.9, "ωB97M-V": -0.06}], "agreement": {"margin": 0.03, "all methods but RPBE": {"on_each_member's_sign": {"agree": 3, "disagree": 1}, "on_each_pair's_order": {"agree": 5, "disagree": 0, "too_close_to_tell": 1}}, "all methods": {"on_each_member's_sign": {"agree": 2, "disagree": 2}, "on_each_pair's_order": {"agree": 4, "disagree": 1, "too_close_to_tell": 1}}, "HSE06-D3(BJ) against r²SCAN+rVV10": {"on_each_member's_sign": {"agree": 4, "disagree": 0}, "on_each_pair's_order": {"agree": 6, "disagree": 0}, "mean_difference": 0.202, "mean_absolute_difference_as_percent_of_the_mean_size": 78.6, "mean_absolute_difference_in_changes_between_members_as_percent_of_their_mean_size": 11.4}, "rev-vdW-DF2 against r²SCAN+rVV10": {"on_each_member's_sign": {"agree": 4, "disagree": 0}, "on_each_pair's_order": {"agree": 5, "disagree": 0, "too_close_to_tell": 1}, "mean_difference": 0.23, "mean_absolute_difference_as_percent_of_the_mean_size": 89.3, "mean_absolute_difference_in_changes_between_members_as_percent_of_their_mean_size": 11.0}, "ωB97M-V against r²SCAN+rVV10": {"on_each_member's_sign": {"agree": 1, "disagree": 1}, "on_each_pair's_order": {"agree": 1, "disagree": 0}, "mean_difference": -0.155, "mean_absolute_difference_as_percent_of_the_mean_size": 93.9, "mean_absolute_difference_in_changes_between_members_as_percent_of_their_mean_size": 6.7}, "RPBE against r²SCAN+rVV10": {"on_each_member's_sign": {"agree": 3, "disagree": 1}, "on_each_pair's_order": {"agree": 4, "disagree": 1, "too_close_to_tell": 1}, "mean_difference": 1.62, "mean_absolute_difference_as_percent_of_the_mean_size": 628.2, "mean_absolute_difference_in_changes_between_members_as_percent_of_their_mean_size": 52.7}}}, {"quantity": "the energy for the atom to leave with its ligands, in eV", "methods_and_checks": ["A model of a step in thermal atomic layer etching. Materials and reagents are varied systematically, so this pair needn't be a known or workable etch. Each value is the energy of its equation's right side less the left, so a large positive one is a very unfavourable step. What isn't in square brackets is a gas. Each gas is the one written molecule, though some would condense or form dimers, as those of Al and Ga do strongly. Plane-wave PAW DFT, with no zero-point terms. Learned potentials proposed the structures, r²SCAN+rVV10 converged them, and any other method is a single point on those. RPBE has no dispersion term, so can put a state that dispersion binds, as it does a large adsorbed molecule, far too high. This sort missed our check against the temperatures at which chlorosilanes and TiCl₄ begin to etch fluoride powders, which tests only an order. Over 17 cases, the energy of an atom's whole removal from one flat face in r²SCAN+rVV10 put 28 of 38 like pairs (74%) in the measured order, where the mark was 75% and chance gives 50%. Those cases rest on seven slabs, and no other ligand or sort of surface was tested. With two or more ligands on the atom, one search alone can miss a far lower form. "], "members": [{"member": "AlF₃", "note": "[Al with 2 acac] → [vacancy] + AlF(acac)₂. By a learned potential, the surface with 2 acac on its Al atom and 2 F fewer is metastable by about 1.4 eV. In r²SCAN+rVV10 the vacancy can heal by 0.7 eV.", "r²SCAN+rVV10": 5.58, "HSE06-D3(BJ)": 4.92, "rev-vdW-DF2": 4.48, "RPBE": 1.01, "ωB97M-V": 5.52}, {"member": "CrF₃", "note": "[Cr with 2 acac] → [vacancy] + CrF(acac)₂. With 2 acac, 1 of the surface's own F has gone to a new site, and that state's energy includes this, on which the methods can differ much. By a learned potential, the surface with 2 acac on its Cr atom and 2 F fewer is metastable by about 1.2 eV. In r²SCAN+rVV10 the vacancy can heal by 1.5 eV. HSE06-D3(BJ) and rev-vdW-DF2 are less sure here. Its own record lists a doubt. ", "r²SCAN+rVV10": 6.68, "HSE06-D3(BJ)": 5.8, "rev-vdW-DF2": 5.33, "RPBE": 1.41}, {"member": "FeF₃", "note": "[Fe with 2 acac] → [vacancy] + FeF(acac)₂. By a learned potential, the surface with 2 acac on its Fe atom and 2 F fewer is metastable by about 1.1 eV. In r²SCAN+rVV10 the vacancy can heal by 0.5 eV. HSE06-D3(BJ) is less sure here.", "r²SCAN+rVV10": 4.56, "HSE06-D3(BJ)": 3.58, "rev-vdW-DF2": 3.39, "RPBE": 0.21, "ωB97M-V": 4.58}, {"member": "GaF₃", "note": "[Ga with 2 acac] → [vacancy] + GaF(acac)₂. By a learned potential, the surface with 2 acac on its Ga atom and 2 F fewer is metastable by about 1.2 eV. In r²SCAN+rVV10 the vacancy can heal by 1.1 eV.", "r²SCAN+rVV10": 4.77, "HSE06-D3(BJ)": 4.04, "rev-vdW-DF2": 3.53, "RPBE": 0.11, "ωB97M-V": 4.76}], "agreement": {"margin": 0.03, "all methods but RPBE": {"on_each_member's_sign": {"agree": 4, "disagree": 0}, "on_each_pair's_order": {"agree": 6, "disagree": 0}}, "all methods": {"on_each_member's_sign": {"agree": 4, "disagree": 0}, "on_each_pair's_order": {"agree": 5, "disagree": 1}}, "HSE06-D3(BJ) against r²SCAN+rVV10": {"on_each_member's_sign": {"agree": 4, "disagree": 0}, "on_each_pair's_order": {"agree": 6, "disagree": 0}, "mean_difference": -0.812, "mean_absolute_difference_as_percent_of_the_mean_size": 15.1, "mean_absolute_difference_in_changes_between_members_as_percent_of_their_mean_size": 15.5}, "rev-vdW-DF2 against r²SCAN+rVV10": {"on_each_member's_sign": {"agree": 4, "disagree": 0}, "on_each_pair's_order": {"agree": 6, "disagree": 0}, "mean_difference": -1.21, "mean_absolute_difference_as_percent_of_the_mean_size": 22.5, "mean_absolute_difference_in_changes_between_members_as_percent_of_their_mean_size": 11.4}, "ωB97M-V against r²SCAN+rVV10": {"on_each_member's_sign": {"agree": 3, "disagree": 0}, "on_each_pair's_order": {"agree": 3, "disagree": 0}, "mean_difference": -0.0167, "mean_absolute_difference_as_percent_of_the_mean_size": 0.6, "mean_absolute_difference_in_changes_between_members_as_percent_of_their_mean_size": 7.8}, "RPBE against r²SCAN+rVV10": {"on_each_member's_sign": {"agree": 4, "disagree": 0}, "on_each_pair's_order": {"agree": 5, "disagree": 1}, "mean_difference": -4.71, "mean_absolute_difference_as_percent_of_the_mean_size": 87.3, "mean_absolute_difference_in_changes_between_members_as_percent_of_their_mean_size": 39.7}}}, {"quantity": "the energy of the whole removal from this site, in eV", "methods_and_checks": ["A model of a step in thermal atomic layer etching. Materials and reagents are varied systematically, so this pair needn't be a known or workable etch. Each value is the energy of its equation's right side less the left, so a large positive one is a very unfavourable step. What isn't in square brackets is a gas. Each gas is the one written molecule, though some would condense or form dimers, as those of Al and Ga do strongly. Plane-wave PAW DFT, with no zero-point terms. Learned potentials proposed the structures, r²SCAN+rVV10 converged them, and any other method is a single point on those. RPBE has no dispersion term, so can put a state that dispersion binds, as it does a large adsorbed molecule, far too high. This sort missed our check against the temperatures at which chlorosilanes and TiCl₄ begin to etch fluoride powders, which tests only an order. Over 17 cases, the energy of an atom's whole removal from one flat face in r²SCAN+rVV10 put 28 of 38 like pairs (74%) in the measured order, where the mark was 75% and chance gives 50%. Those cases rest on seven slabs, and no other ligand or sort of surface was tested. With two or more ligands on the atom, one search alone can miss a far lower form. "], "members": [{"member": "AlF₃", "note": "[surface] + 2 Hacac → [vacancy] + AlF(acac)₂ + 2 HF. In r²SCAN+rVV10 the vacancy can heal by 0.7 eV.", "r²SCAN+rVV10": 4.58, "HSE06-D3(BJ)": 4.13, "rev-vdW-DF2": 3.89, "RPBE": 2.72, "ωB97M-V": 4.28}, {"member": "CrF₃", "note": "[surface] + 2 Hacac → [vacancy] + CrF(acac)₂ + 2 HF. In r²SCAN+rVV10 the vacancy can heal by 1.5 eV. HSE06-D3(BJ) and rev-vdW-DF2 are less sure here. Its own record lists a doubt. ", "r²SCAN+rVV10": 4.59, "HSE06-D3(BJ)": 4.37, "rev-vdW-DF2": 3.67, "RPBE": 2.41}, {"member": "FeF₃", "note": "[surface] + 2 Hacac → [vacancy] + FeF(acac)₂ + 2 HF. In r²SCAN+rVV10 the vacancy can heal by 0.5 eV. HSE06-D3(BJ) is less sure here.", "r²SCAN+rVV10": 3.67, "HSE06-D3(BJ)": 3.2, "rev-vdW-DF2": 2.93, "RPBE": 1.96, "ωB97M-V": 3.61}, {"member": "GaF₃", "note": "[surface] + 2 Hacac → [vacancy] + GaF(acac)₂ + 2 HF. In r²SCAN+rVV10 the vacancy can heal by 1.1 eV.", "r²SCAN+rVV10": 3.63, "HSE06-D3(BJ)": 3.17, "rev-vdW-DF2": 2.89, "RPBE": 1.84, "ωB97M-V": 3.37}], "agreement": {"margin": 0.03, "all methods but RPBE": {"on_each_member's_sign": {"agree": 4, "disagree": 0}, "on_each_pair's_order": {"agree": 4, "disagree": 1, "too_close_to_tell": 1}}, "all methods": {"on_each_member's_sign": {"agree": 4, "disagree": 0}, "on_each_pair's_order": {"agree": 4, "disagree": 1, "too_close_to_tell": 1}}, "HSE06-D3(BJ) against r²SCAN+rVV10": {"on_each_member's_sign": {"agree": 4, "disagree": 0}, "on_each_pair's_order": {"agree": 4, "disagree": 0, "too_close_to_tell": 2}, "mean_difference": -0.4, "mean_absolute_difference_as_percent_of_the_mean_size": 9.7, "mean_absolute_difference_in_changes_between_members_as_percent_of_their_mean_size": 20.1}, "rev-vdW-DF2 against r²SCAN+rVV10": {"on_each_member's_sign": {"agree": 4, "disagree": 0}, "on_each_pair's_order": {"agree": 5, "disagree": 0, "too_close_to_tell": 1}, "mean_difference": -0.772, "mean_absolute_difference_as_percent_of_the_mean_size": 18.8, "mean_absolute_difference_in_changes_between_members_as_percent_of_their_mean_size": 18.2}, "ωB97M-V against r²SCAN+rVV10": {"on_each_member's_sign": {"agree": 3, "disagree": 0}, "on_each_pair's_order": {"agree": 3, "disagree": 0}, "mean_difference": -0.207, "mean_absolute_difference_as_percent_of_the_mean_size": 5.2, "mean_absolute_difference_in_changes_between_members_as_percent_of_their_mean_size": 25.3}, "RPBE against r²SCAN+rVV10": {"on_each_member's_sign": {"agree": 4, "disagree": 0}, "on_each_pair's_order": {"agree": 5, "disagree": 0, "too_close_to_tell": 1}, "mean_difference": -1.88, "mean_absolute_difference_as_percent_of_the_mean_size": 45.8, "mean_absolute_difference_in_changes_between_members_as_percent_of_their_mean_size": 39.1}}}, {"quantity": "the energy of the whole removal from the bulk crystal, in eV", "methods_and_checks": ["A model of a step in thermal atomic layer etching. Materials and reagents are varied systematically, so this pair needn't be a known or workable etch. Each value is the energy of its equation's right side less the left, so a large positive one is a very unfavourable step. What isn't in square brackets is a gas. Each gas is the one written molecule, though some would condense or form dimers, as those of Al and Ga do strongly. Plane-wave PAW DFT, with no zero-point terms. Learned potentials proposed the structures, r²SCAN+rVV10 converged them, and any other method is a single point on those. RPBE has no dispersion term, so can put a state that dispersion binds, as it does a large adsorbed molecule, far too high. This sort missed our check against the temperatures at which chlorosilanes and TiCl₄ begin to etch fluoride powders, which tests only an order. Over 17 cases, the energy of an atom's whole removal from one flat face in r²SCAN+rVV10 put 28 of 38 like pairs (74%) in the measured order, where the mark was 75% and chance gives 50%. Those cases rest on seven slabs, and no other ligand or sort of surface was tested. With two or more ligands on the atom, one search alone can miss a far lower form. "], "members": [{"member": "AlF₃", "note": "[Al's share of the crystal] + 2 Hacac → AlF(acac)₂ + 2 HF.", "r²SCAN+rVV10": 2.32, "HSE06-D3(BJ)": 2.04, "rev-vdW-DF2": 1.96, "RPBE": 1.3, "ωB97M-V": 2.07}, {"member": "CrF₃", "note": "[Cr's share of the crystal] + 2 Hacac → CrF(acac)₂ + 2 HF. Its own record lists a doubt.", "r²SCAN+rVV10": 2.11, "HSE06-D3(BJ)": 1.87, "rev-vdW-DF2": 1.57, "RPBE": 0.89, "ωB97M-V": 2.06}, {"member": "FeF₃", "note": "[Fe's share of the crystal] + 2 Hacac → FeF(acac)₂ + 2 HF.", "r²SCAN+rVV10": 1.74, "HSE06-D3(BJ)": 1.42, "rev-vdW-DF2": 1.28, "RPBE": 0.67, "ωB97M-V": 1.66}, {"member": "GaF₃", "note": "[Ga's share of the crystal] + 2 Hacac → GaF(acac)₂ + 2 HF.", "r²SCAN+rVV10": 1.8, "HSE06-D3(BJ)": 1.47, "rev-vdW-DF2": 1.38, "RPBE": 0.69, "ωB97M-V": 1.57}], "agreement": {"margin": 0.03, "all methods but RPBE": {"on_each_member's_sign": {"agree": 4, "disagree": 0}, "on_each_pair's_order": {"agree": 4, "disagree": 1, "too_close_to_tell": 1}}, "all methods": {"on_each_member's_sign": {"agree": 4, "disagree": 0}, "on_each_pair's_order": {"agree": 4, "disagree": 1, "too_close_to_tell": 1}}, "HSE06-D3(BJ) against r²SCAN+rVV10": {"on_each_member's_sign": {"agree": 4, "disagree": 0}, "on_each_pair's_order": {"agree": 6, "disagree": 0}, "mean_difference": -0.292, "mean_absolute_difference_as_percent_of_the_mean_size": 14.7, "mean_absolute_difference_in_changes_between_members_as_percent_of_their_mean_size": 15.1}, "rev-vdW-DF2 against r²SCAN+rVV10": {"on_each_member's_sign": {"agree": 4, "disagree": 0}, "on_each_pair's_order": {"agree": 6, "disagree": 0}, "mean_difference": -0.445, "mean_absolute_difference_as_percent_of_the_mean_size": 22.3, "mean_absolute_difference_in_changes_between_members_as_percent_of_their_mean_size": 28.3}, "ωB97M-V against r²SCAN+rVV10": {"on_each_member's_sign": {"agree": 4, "disagree": 0}, "on_each_pair's_order": {"agree": 4, "disagree": 1, "too_close_to_tell": 1}, "mean_difference": -0.152, "mean_absolute_difference_as_percent_of_the_mean_size": 7.7, "mean_absolute_difference_in_changes_between_members_as_percent_of_their_mean_size": 36.6}, "RPBE against r²SCAN+rVV10": {"on_each_member's_sign": {"agree": 4, "disagree": 0}, "on_each_pair's_order": {"agree": 5, "disagree": 0, "too_close_to_tell": 1}, "mean_difference": -1.1, "mean_absolute_difference_as_percent_of_the_mean_size": 55.5, "mean_absolute_difference_in_changes_between_members_as_percent_of_their_mean_size": 31.2}}}, {"quantity": "the energy to take up the last ligand from another reagent, in eV", "methods_and_checks": ["A model of a step in thermal atomic layer etching. Materials and reagents are varied systematically, so this pair needn't be a known or workable etch. Each value is the energy of its equation's right side less the left, so a large positive one is a very unfavourable step. What isn't in square brackets is a gas. Each gas is the one written molecule, though some would condense or form dimers, as those of Al and Ga do strongly. Plane-wave PAW DFT, with no zero-point terms. Learned potentials proposed the structures, r²SCAN+rVV10 converged them, and any other method is a single point on those. RPBE has no dispersion term, so can put a state that dispersion binds, as it does a large adsorbed molecule, far too high. This sort missed our check against the temperatures at which chlorosilanes and TiCl₄ begin to etch fluoride powders, which tests only an order. Over 17 cases, the energy of an atom's whole removal from one flat face in r²SCAN+rVV10 put 28 of 38 like pairs (74%) in the measured order, where the mark was 75% and chance gives 50%. Those cases rest on seven slabs, and no other ligand or sort of surface was tested. With two or more ligands on the atom, one search alone can miss a far lower form. "], "members": [{"member": "AlF₃", "note": "[Al with 1 acac] + Sn(acac)₂ → [Al with 2 acac] + SnF(acac). By a learned potential, the surface with 2 acac on its Al atom and 2 F fewer is metastable by about 1.4 eV.", "r²SCAN+rVV10": 0.01, "HSE06-D3(BJ)": 0.18, "rev-vdW-DF2": 0.18, "RPBE": 1.35, "ωB97M-V": -0.07}, {"member": "CrF₃", "note": "[Cr with 1 acac] + Sn(acac)₂ → [Cr with 2 acac] + SnF(acac). With 2 acac, 1 of the surface's own F has gone to a new site, and that state's energy includes this, on which the methods can differ much. By a learned potential, the surface with 2 acac on its Cr atom and 2 F fewer is metastable by about 1.2 eV. HSE06-D3(BJ) and rev-vdW-DF2 are less sure here. Its own record lists a doubt.", "r²SCAN+rVV10": -0.74, "HSE06-D3(BJ)": -0.5, "rev-vdW-DF2": -0.55, "RPBE": 0.48}, {"member": "FeF₃", "note": "[Fe with 1 acac] + Sn(acac)₂ → [Fe with 2 acac] + SnF(acac). By a learned potential, the surface with 2 acac on its Fe atom and 2 F fewer is metastable by about 1.1 eV. HSE06-D3(BJ) is less sure here.", "r²SCAN+rVV10": -0.05, "HSE06-D3(BJ)": 0.13, "rev-vdW-DF2": 0.13, "RPBE": 1.05}, {"member": "GaF₃", "note": "[Ga with 1 acac] + Sn(acac)₂ → [Ga with 2 acac] + SnF(acac). By a learned potential, the surface with 2 acac on its Ga atom and 2 F fewer is metastable by about 1.2 eV.", "r²SCAN+rVV10": -0.14, "HSE06-D3(BJ)": 0.07, "rev-vdW-DF2": 0.11, "RPBE": 1.33, "ωB97M-V": -0.21}], "agreement": {"margin": 0.03, "all methods but RPBE": {"on_each_member's_sign": {"agree": 1, "disagree": 3}, "on_each_pair's_order": {"agree": 5, "disagree": 0, "too_close_to_tell": 1}}, "all methods": {"on_each_member's_sign": {"agree": 0, "disagree": 4}, "on_each_pair's_order": {"agree": 4, "disagree": 1, "too_close_to_tell": 1}}, "HSE06-D3(BJ) against r²SCAN+rVV10": {"on_each_member's_sign": {"agree": 1, "disagree": 2, "too_close_to_tell": 1}, "on_each_pair's_order": {"agree": 6, "disagree": 0}, "mean_difference": 0.2, "mean_absolute_difference_as_percent_of_the_mean_size": 85.1, "mean_absolute_difference_in_changes_between_members_as_percent_of_their_mean_size": 10.3}, "rev-vdW-DF2 against r²SCAN+rVV10": {"on_each_member's_sign": {"agree": 1, "disagree": 2, "too_close_to_tell": 1}, "on_each_pair's_order": {"agree": 5, "disagree": 0, "too_close_to_tell": 1}, "mean_difference": 0.197, "mean_absolute_difference_as_percent_of_the_mean_size": 84.0, "mean_absolute_difference_in_changes_between_members_as_percent_of_their_mean_size": 10.7}, "ωB97M-V against r²SCAN+rVV10": {"on_each_member's_sign": {"agree": 1, "disagree": 0, "too_close_to_tell": 1}, "on_each_pair's_order": {"agree": 1, "disagree": 0}, "mean_difference": -0.075, "mean_absolute_difference_as_percent_of_the_mean_size": 100.0, "mean_absolute_difference_in_changes_between_members_as_percent_of_their_mean_size": 6.7}, "RPBE against r²SCAN+rVV10": {"on_each_member's_sign": {"agree": 0, "disagree": 3, "too_close_to_tell": 1}, "on_each_pair's_order": {"agree": 4, "disagree": 1, "too_close_to_tell": 1}, "mean_difference": 1.28, "mean_absolute_difference_as_percent_of_the_mean_size": 545.7, "mean_absolute_difference_in_changes_between_members_as_percent_of_their_mean_size": 52.6}}}, {"quantity": "the energy of the whole removal from this site by that reagent, in eV", "methods_and_checks": ["A model of a step in thermal atomic layer etching. Materials and reagents are varied systematically, so this pair needn't be a known or workable etch. Each value is the energy of its equation's right side less the left, so a large positive one is a very unfavourable step. What isn't in square brackets is a gas. Each gas is the one written molecule, though some would condense or form dimers, as those of Al and Ga do strongly. Plane-wave PAW DFT, with no zero-point terms. Learned potentials proposed the structures, r²SCAN+rVV10 converged them, and any other method is a single point on those. RPBE has no dispersion term, so can put a state that dispersion binds, as it does a large adsorbed molecule, far too high. This sort missed our check against the temperatures at which chlorosilanes and TiCl₄ begin to etch fluoride powders, which tests only an order. Over 17 cases, the energy of an atom's whole removal from one flat face in r²SCAN+rVV10 put 28 of 38 like pairs (74%) in the measured order, where the mark was 75% and chance gives 50%. Those cases rest on seven slabs, and no other ligand or sort of surface was tested. With two or more ligands on the atom, one search alone can miss a far lower form. "], "members": [{"member": "AlF₃", "note": "[surface] + 2 Sn(acac)₂ → [vacancy] + AlF(acac)₂ + 2 SnF(acac). In r²SCAN+rVV10 the vacancy can heal by 0.7 eV.", "r²SCAN+rVV10": 4.13, "HSE06-D3(BJ)": 3.67, "rev-vdW-DF2": 3.37, "RPBE": 1.59, "ωB97M-V": 3.99}, {"member": "CrF₃", "note": "[surface] + 2 Sn(acac)₂ → [vacancy] + CrF(acac)₂ + 2 SnF(acac). In r²SCAN+rVV10 the vacancy can heal by 1.5 eV. HSE06-D3(BJ) and rev-vdW-DF2 are less sure here. Its own record lists a doubt. ", "r²SCAN+rVV10": 4.14, "HSE06-D3(BJ)": 3.91, "rev-vdW-DF2": 3.15, "RPBE": 1.28}, {"member": "FeF₃", "note": "[surface] + 2 Sn(acac)₂ → [vacancy] + FeF(acac)₂ + 2 SnF(acac). In r²SCAN+rVV10 the vacancy can heal by 0.5 eV. HSE06-D3(BJ) is less sure here.", "r²SCAN+rVV10": 3.22, "HSE06-D3(BJ)": 2.74, "rev-vdW-DF2": 2.4, "RPBE": 0.83, "ωB97M-V": 3.31}, {"member": "GaF₃", "note": "[surface] + 2 Sn(acac)₂ → [vacancy] + GaF(acac)₂ + 2 SnF(acac). In r²SCAN+rVV10 the vacancy can heal by 1.1 eV.", "r²SCAN+rVV10": 3.17, "HSE06-D3(BJ)": 2.71, "rev-vdW-DF2": 2.37, "RPBE": 0.7, "ωB97M-V": 3.07}], "agreement": {"margin": 0.03, "all methods but RPBE": {"on_each_member's_sign": {"agree": 4, "disagree": 0}, "on_each_pair's_order": {"agree": 4, "disagree": 1, "too_close_to_tell": 1}}, "all methods": {"on_each_member's_sign": {"agree": 4, "disagree": 0}, "on_each_pair's_order": {"agree": 4, "disagree": 1, "too_close_to_tell": 1}}, "HSE06-D3(BJ) against r²SCAN+rVV10": {"on_each_member's_sign": {"agree": 4, "disagree": 0}, "on_each_pair's_order": {"agree": 4, "disagree": 0, "too_close_to_tell": 2}, "mean_difference": -0.407, "mean_absolute_difference_as_percent_of_the_mean_size": 11.1, "mean_absolute_difference_in_changes_between_members_as_percent_of_their_mean_size": 19.6}, "rev-vdW-DF2 against r²SCAN+rVV10": {"on_each_member's_sign": {"agree": 4, "disagree": 0}, "on_each_pair's_order": {"agree": 4, "disagree": 0, "too_close_to_tell": 2}, "mean_difference": -0.842, "mean_absolute_difference_as_percent_of_the_mean_size": 23.0, "mean_absolute_difference_in_changes_between_members_as_percent_of_their_mean_size": 18.6}, "ωB97M-V against r²SCAN+rVV10": {"on_each_member's_sign": {"agree": 3, "disagree": 0}, "on_each_pair's_order": {"agree": 3, "disagree": 0}, "mean_difference": -0.05, "mean_absolute_difference_as_percent_of_the_mean_size": 3.1, "mean_absolute_difference_in_changes_between_members_as_percent_of_their_mean_size": 24.0}, "RPBE against r²SCAN+rVV10": {"on_each_member's_sign": {"agree": 4, "disagree": 0}, "on_each_pair's_order": {"agree": 5, "disagree": 0, "too_close_to_tell": 1}, "mean_difference": -2.56, "mean_absolute_difference_as_percent_of_the_mean_size": 70.0, "mean_absolute_difference_in_changes_between_members_as_percent_of_their_mean_size": 38.7}}}]}